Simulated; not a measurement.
{"formula": "IrSiS", "space_group": "P2_1/c", "property": "band gap", "method": {"name": "HSE06, without phonons or spin–orbit coupling, but for the values that name the coupling", "program": "dft", "known_error": "In our tests on nine compounds of Pd, Pt or Ir without moments, none an oxide, fluoride or chloride, HSE06 missed the measured gap by 0.3 eV on average, either way."}, "notes": ["In our tests on eight semiconductors of Ru or Ir, HSE06's gaps were 0.3 eV wider than measured on average, and r²SCAN's were the nearer in six.", "HSE06's band edges were sought on its k-mesh, at points where the ground state's bands lie at or near their edges, and where its own levels pointed to a narrower gap. So a place that symmetry doesn't fix is usually taken from those bands, and is only rough.", "The change that spin–orbit coupling makes to the gap is from HSE06 made self-consistent with it.", "Coordinates of k are in the reciprocal axes of the conventional cell."], "structure": {"cell": {"a": 5.861, "b": 5.896, "c": 5.954, "beta": 111.6}, "sites": [["Ir", "4e", 0.2283, 0.005, 0.2079], ["Si", "4e", 0.1606, 0.1304, 0.8164], ["S", "4e", 0.3392, 0.6126, 0.1355]], "relaxed_in": "r²SCAN", "starting_structure": "a guess, made by putting other elements into another crystal's structure, and relaxing or resizing it with learned potentials"}, "values": {"band_gap_eV": 1.81, "gap_type": "indirect", "valence_top_at": "zone-boundary point k = (0, 0.5, 0.5)", "conduction_bottom_at": "near k = (0.1, 0.36, −0.32)", "least_direct_gap_eV": 1.95, "least_direct_gap_at": "near k = (0.11, 0.45, −0.49)", "band_gap_with_spin_orbit_eV": 1.75, "least_direct_gap_with_spin_orbit_eV": 1.86}, "ground_state": {"method": "r²SCAN", "program": "dft", "energy_above_hull_meV_per_atom": 0, "band_gap_eV": 1.29, "band_gap_with_spin_orbit_eV": 1.21, "magnetic_order": "none"}, "run_times": {"this_property": ["HSE06 single point with band energies, 2 runs (12 atoms): 12 s (3×3×3 k-mesh, bands at 3 k-points) and 34 s (80 k-points, bands at 8 k-points) on 16 vCPUs (AMD EPYC).", "HSE06+SOC single point with band energies (12 atoms, 3×3×3 k-mesh, bands at 3 k-points): 1.7 min on 16 vCPUs (AMD EPYC).", "Together these used 39 vCPU-minutes."]}}